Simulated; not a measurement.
{"formula": "Ba3Sr3Sb2N2", "space_group": "P6_3/mmc", "property": "self-trapping of a carrier as a small polaron", "of": {"carrier": "electron"}, "method": {"name": "r²SCAN+rVV10 supercell at one k-point, searched from several distortions in PBEsol, with the carrier's self-interaction avoided by taking its energy from an orbital of the distorted, neutral cell and its forces from a run with a twentieth of it", "program": "VASP 6.6.1, with our DFT code for the permittivities", "known_error": "In 34 cases in oxides and halides, of which only three were free holes, it agreed with measurement on whether a carrier traps itself."}, "notes": ["A starting distortion around a single atom was calculated for Ba and Sr, and for no other element.", "Only a few of the crystal's bonds and sites were distorted, so a trap elsewhere isn't ruled out.", "The values leave out spin–orbit coupling.", "The remaining notes are on the crystal's structure and ground state.", "Without spin–orbit coupling, a narrow gap in r²SCAN+rVV10 of a compound of Sb, Te, Hg or Tl can be too wide as well as too narrow."], "values": {"trapping_energy_eV": 0.0}, "structure": {"cell": {"a": 7.428, "c": 12.553}, "sites": [["Ba", "6h", 0.8277, 0.6554, 0.25], ["Sr", "6g", 0.5, 0, 0], ["Sb", "2a", 0, 0, 0], ["Sb", "2c", "1/3", "2/3", 0.25], ["N", "4f", "1/3", "2/3", 0.6147]], "relaxed_in": "r²SCAN+rVV10", "starting_structure": "a calculated one from the Materials Project"}, "ground_state": {"method": "r²SCAN+rVV10", "program": "our DFT code", "energy_above_hull_meV_per_atom": 12, "magnetic_order": "none"}, "notes_on_the_results": {"notes": ["The supercell has 60 atoms, and its images lie 12.6 Å apart. In that cell, at one mean-value k-point, away from Γ, VASP relaxed three starting distortions with PBEsol, in which none bound the electron, and then the likeliest of them with r²SCAN+rVV10. In r²SCAN+rVV10, at that k-point, the undistorted cell's lowest empty orbital is 49% on Ba, 36% on Sr and 11% on N, counting only what lies within spheres about the atoms, which would miss much of it if it is s-like.", "No self-trapped electron was found. From the likeliest starting structure it spread too far to count as localised in both functionals, even when the forces that it exerts on the atoms were artificially increased. So the trapping energy is given as 0. A large polaron, wider than the cell, isn't ruled out."]}, "run_times": {"this_property": ["Our DFT code, r²SCAN single point, 2 runs (20 atoms): 14 s (18 k-points) and 14 s (75 k-points) on 4 vCPUs (Intel Xeon 6975P-C).", "Our DFT code, r²SCAN single point with band energies, 2 runs (20 atoms, 75 k-points): 14 s (bands at 3 k-points) and 87 s (bands at 48 k-points) on 4 vCPUs (Intel Xeon).", "Our DFT code, r²SCAN DFPT Γ-point phonons, permittivity and Born charges with their ground state (20 atoms, 75 k-points, further k-points of its own for the field's response): 6.2 min on 16 vCPUs (Intel Xeon)."]}}